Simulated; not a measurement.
{"material": "amorphous Ge₃₀As₇S₃₅Te₂₈", "family": "infrared chalcogenide glasses", "design": {"base": "S", "second": "Ge", "second_percent": 30, "third": "As", "third_percent": 7, "fourth": "Te", "fourth_percent": 28}, "nominal_atomic_percent": {"As": 7.0, "Ge": 30.0, "S": 35.0, "Te": 28.0}, "method": "One cell of this glass, which learned potentials quenched from the melt and DFT then relaxed. One cell's values scatter about the glass's. The melts were cooled under a load, which was chosen to bring six trial glasses near their measured densities. So fast a quench leaves more disorder than a real glass has, and the composition may really crystallise or unmix. VASP then calculated the cells in r²SCAN+rVV10 at one k-point, without spin. A cell counts as relaxed if no force is over 0.15 eV/Å. A learned potential proposes how the ions follow a strain or a field, and directions in which it slides are pinned. That can leave one cell's modulus a fifth too high. The moduli are Voigt's averages, an upper bound. Neighbours are counted within 0.4 Å of the sum of their covalent radii but not across four-membered rings, and their means are over the atoms. The mean bond length averages each kind of bond's median. The formation energy is from the elements' crystals and molecules, whose runs had their own cutoff and k-meshes, with no correction. The electrons' responses are plain r²SCAN's. The spectrum is of independent electrons on a finer mesh, with the empty bands raised by HSE06's shift. Tauc's line is fitted where α is 100,000 to 400,000 per cm. The index is at 1550 nm, from that spectrum alone. The index leaves out the defects' absorption, below the Tauc gap or under 0.25 eV in r²SCAN. A nearly gapless cell's index can be a fifth from the others'.", "check_against_measurements": {"summary": "Against measurements on chalcogenide films and glasses, this method's mean error, and its root-mean-square error in a change, were: density 3% low and 4% (32 cases, and 1 with no value); Young's modulus 14% low and 20% (32 cases); index 7% high and 11% (18 cases); dielectric constant κ 4% high and 24% (8 cases, and 2 with no value); Tauc gap 22% low and 29% (27 cases). Over amorphous materials of all sorts, they were 1% high and 2% for 50 bond lengths, and 1% high and 13% for 53 coordination numbers. Between like materials the Tauc gap did no better than predicting no change. There were too few cases to judge dielectric constant κ. No formation energy or thermal conductivity was compared.", "properties": {"density": {"bar": "met", "least_change_taken_as_resolved": "10%"}, "Young's modulus": {"bar": "missed, with an error in a change of 20%, against a bar of 13% and 44% for predicting no change", "least_change_taken_as_resolved": "22%"}, "refractive index": {"bar": "missed, with an error in a change of 11%, against a bar of 3.5% and 22% for predicting no change", "least_change_taken_as_resolved": "13%"}, "mean bond length": {"bar": "missed, with an error in a change of 2.7% among films, against a bar of 2% and 22% for predicting no change", "least_change_taken_as_resolved": "4%"}, "mean coordination number": {"bar": "missed, with an error in a change of 13% (15% among films), against a bar of 10% and 69% for predicting no change", "least_change_taken_as_resolved": "17%"}}, "failed": {"Tauc gap, between like materials": "an error in a change of 29%, against a bar of 9% and 24% for predicting no change"}}, "atoms_in_the_cell": {"As": 6, "Ge": 30, "S": 35, "Te": 28}, "density_g_per_cm3": 4.128, "youngs_modulus_gpa": 19.796, "mean_coordination": 2.646, "mean_bond_length_angstrom": 2.426, "formation_energy_ev_per_atom": -0.116, "static_dielectric_constant": 13.714, "refractive_index": 2.974, "tauc_gap_ev": 0.883, "bulk_modulus_gpa": 14.891, "shear_modulus_gpa": 7.742, "electronic_dielectric_constant": 8.289, "hse06_gap_between_levels_at_gamma_ev": 1.123, "failures": [], "structure_from_the_learned_potential": {"cubic_cell_side_angstrom": 14.259, "positions_angstrom": {"As": [[3.715, 14.018, 2.918], [4.417, 8.744, 11.457], [1.946, 6.904, 2.035], [6.896, 6.446, 4.034], [8.711, 5.783, 11.259], [7.24, 5.742, 8.377]], "Ge": [[1.887, 6.83, 4.519], [11.631, 1.7, 5.647], [0.362, 11.526, 14.17], [14.259, 4.249, 0.696], [1.226, 9.703, 12.669], [7.824, 10.834, 7.566], [0.441, 2.588, 6.607], [8.253, 1.362, 3.943], [2.533, 1.791, 7.831], [13.385, 8.8, 6.983], [1.369, 13.453, 3.376], [8.662, 3.77, 1.518], [14.087, 1.121, 3.173], [2.793, 9.214, 7.067], [10.076, 3.768, 7.537], [10.679, 10.462, 5.523], [7.271, 13.02, 10.441], [3.036, 5.716, 7.737], [13.848, 4.884, 7.339], [11.712, 10.991, 11.77], [7.828, 8.635, 4.726], [10.088, 13.922, 10.985], [3.677, 13.002, 0.638], [7.94, 12.107, 4.267], [6.966, 8.055, 0.227], [5.414, 0.89, 12.555], [9.164, 1.506, 13.581], [2.093, 3.992, 11.411], [3.377, 12.655, 5.919], [11.027, 7.835, 11.528]], "S": [[8.536, 12.877, 12.288], [0.868, 9.586, 8.132], [8.669, 5.385, 6.685], [5.281, 14.009, 10.586], [9.745, 3.793, 13.877], [7.007, 10.279, 3.418], [10.068, 10.914, 7.645], [7.87, 4.146, 9.876], [2.052, 4.705, 1.573], [12.887, 10.524, 5.623], [10.07, 8.498, 4.708], [10.161, 12.068, 4.111], [9.8, 2.137, 2.57], [12.158, 0.369, 3.953], [13.097, 1.197, 7.281], [5.696, 13.55, 14.124], [10.655, 1.606, 11.742], [4.075, 7.666, 8.112], [1.076, 5.912, 8.734], [4.317, 12.12, 3.962], [1.201, 12.964, 5.574], [3.026, 5.197, 5.551], [11.489, 3.899, 5.549], [9.88, 9.846, 11.365], [2.707, 8.894, 4.877], [11.914, 12.757, 10.418], [7.079, 12.508, 6.304], [8.731, 14.123, 9.21], [6.86, 10.968, 9.575], [7.385, 13.766, 2.94], [8.241, 7.357, 9.68], [7.077, 8.871, 6.835], [0.83, 2.74, 4.396], [7.045, 2.347, 12.607], [3.933, 11.099, 7.441]], "Te": [[6.174, 3.049, 1.376], [6.252, 2.994, 4.134], [12.623, 5.237, 2.396], [5.81, 10.122, 13.315], [4.204, 3.637, 8.784], [12.017, 11.633, 0.007], [3.269, 2.17, 13.299], [11.222, 8.014, 8.238], [1.679, 0.257, 9.677], [9.254, 0.902, 6.279], [13.957, 5.138, 12.583], [13.581, 1.786, 0.713], [9.175, 9.305, 0.821], [2.91, 10.863, 11.042], [4.477, 0.622, 6.609], [10.776, 7.358, 14.13], [1.682, 13.709, 13.371], [13.682, 7.669, 1.665], [13.608, 6.713, 5.358], [6.639, 6.004, 12.96], [2.519, 7.406, 12.684], [9.134, 5.941, 2.827], [13.457, 9.199, 11.044], [0.872, 11.009, 2.419], [3.639, 10.394, 0.916], [0.133, 2.311, 10.74], [5.333, 7.366, 2.142], [11.95, 5.455, 9.096]]}}, "structure_relaxed_by_dft": {"cubic_cell_side_angstrom": 14.335, "positions_angstrom": {"As": [[3.7, 14.174, 2.898], [4.419, 8.782, 11.521], [2.008, 6.809, 1.95], [7.003, 6.528, 4.133], [8.682, 5.824, 11.348], [7.298, 5.868, 8.413]], "Ge": [[1.789, 6.752, 4.442], [11.701, 1.719, 5.706], [0.317, 11.703, 14.197], [14.29, 4.176, 0.585], [1.213, 9.757, 12.794], [7.921, 10.913, 7.656], [0.465, 2.603, 6.656], [8.297, 1.358, 4.022], [2.592, 1.798, 7.814], [13.473, 8.81, 6.964], [1.36, 13.601, 3.382], [8.681, 3.82, 1.586], [14.115, 1.153, 3.237], [2.788, 9.181, 6.951], [10.181, 3.781, 7.639], [10.771, 10.57, 5.629], [7.342, 13.041, 10.569], [3.069, 5.726, 7.682], [13.958, 4.91, 7.352], [11.719, 11.03, 11.837], [7.937, 8.722, 4.814], [10.149, 13.989, 11.118], [3.704, 13.147, 0.617], [7.999, 12.186, 4.368], [6.979, 8.117, 0.279], [5.517, 0.854, 12.619], [9.168, 1.491, 13.725], [2.031, 3.978, 11.381], [3.404, 12.699, 5.884], [11.088, 7.854, 11.521]], "S": [[8.634, 12.875, 12.407], [0.918, 9.469, 8.144], [8.803, 5.461, 6.802], [5.294, 13.896, 10.762], [9.76, 3.804, 14.005], [7.042, 10.354, 3.542], [10.168, 10.995, 7.759], [7.77, 4.242, 9.95], [2.036, 4.639, 1.429], [12.987, 10.633, 5.729], [10.182, 8.607, 4.787], [10.224, 12.177, 4.222], [9.831, 2.192, 2.664], [12.217, 0.33, 4.039], [13.18, 1.196, 7.316], [5.775, 13.687, 14.296], [10.77, 1.551, 11.955], [4.179, 7.662, 7.902], [1.13, 5.954, 8.725], [4.335, 12.252, 3.9], [1.228, 13.1, 5.592], [2.953, 5.143, 5.512], [11.54, 3.929, 5.618], [9.912, 9.861, 11.367], [2.546, 8.861, 4.765], [11.942, 12.794, 10.473], [7.154, 12.598, 6.412], [8.746, 14.251, 9.37], [6.896, 11.025, 9.631], [7.504, 13.822, 2.972], [8.248, 7.451, 9.794], [7.2, 8.936, 6.933], [0.712, 2.831, 4.406], [7.175, 2.266, 12.524], [3.974, 11.049, 7.305]], "Te": [[6.181, 3.122, 1.504], [6.298, 3.0, 4.245], [12.713, 5.269, 2.282], [5.762, 10.188, 13.416], [4.258, 3.667, 8.757], [12.035, 11.734, 14.316], [3.425, 2.246, 13.311], [11.344, 8.047, 8.297], [1.748, 0.243, 9.646], [9.322, 0.946, 6.376], [13.948, 5.046, 12.547], [13.44, 1.753, 0.798], [9.199, 9.383, 0.761], [2.866, 10.86, 11.079], [4.535, 0.553, 6.638], [10.753, 7.39, 14.124], [1.74, 13.874, 13.388], [13.856, 7.673, 1.627], [13.614, 6.704, 5.343], [6.603, 6.071, 13.059], [2.612, 7.463, 12.835], [9.21, 6.016, 2.866], [13.535, 9.301, 11.101], [0.767, 11.222, 2.41], [3.625, 10.526, 0.903], [0.121, 2.244, 10.727], [5.411, 7.519, 2.303], [12.125, 5.512, 9.191]]}}, "run_times": ["melt and quench on a learned NEP in LAMMPS, and an anneal on PET-MAD-S 1.6, 6 runs (99 to 101 atoms): 911 to 1,229 s each on 4 vCPUs (AMD EPYC).", "r²SCAN+rVV10 relaxation in VASP, 6 runs (99 to 101 atoms): 568 to 1,774 s each on 16 vCPUs (AMD EPYC, Intel Xeon).", "r²SCAN response to a field in VASP, 4 runs (99 to 101 atoms): 1,938 to 3,094 s each on 16 vCPUs (AMD EPYC).", "r²SCAN+rVV10 force constants in VASP, 4 runs (99 to 101 atoms): 505 to 975 s each on 16 vCPUs (AMD EPYC).", "r²SCAN+rVV10 elastic constants in VASP, 6 runs (99 to 101 atoms): 833 to 1,406 s each on 16 vCPUs (AMD EPYC, Intel Xeon).", "HSE06 levels in VASP, 4 runs (99 to 101 atoms): 183 to 191 s each on 16 vCPUs (AMD EPYC, Intel Xeon).", "r²SCAN optical spectrum in VASP, 4 runs (99 to 101 atoms): 649 to 965 s each on 16 vCPUs (AMD EPYC, Intel Xeon)."]}